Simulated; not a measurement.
{"formula": "AgHg2BSe4", "space_group": "I-4", "property": "lattice thermal conductivity", "of": {"temperature_K": 300}, "method": {"name": "the phonons' Boltzmann equation with three-phonon, four-phonon and isotope scattering, and wave-like tunnelling between branches, on forces from r²SCAN+rVV10", "program": "The DFT code, phono3py 4.13 and FourPhonon 1.3, with our own scripts for the force constants", "known_error": "In our tests near 300 K, some in PBEsol, crystals that were too anharmonic for this method or had imaginary modes came out at 0.3 to 4 times the measured value."}, "notes": ["The crystal is taken as perfectly ordered, and any mixing of its elements on one kind of site, as in a solid solution, would usually lower the conductivity, and greatly if their masses differ widely.", "An element's sites are numbered in the order in which the structure lists them.", "Wavevectors q are in the reciprocal axes of the conventional cell.", "The values leave out spin–orbit coupling.", "The remaining notes are on the crystal's structure and ground state.", "r²SCAN+rVV10 puts Cu's and Ag's filled d levels too high, so such a compound's gap is typically 0.6 to 1.1 eV too narrow, and can close.", "With spin–orbit coupling a gap in r²SCAN+rVV10 is usually too narrow, so it needn't be nearer the real one than the gap without."], "caution": "Some of these results are doubtful; see the notes after them.", "values": {"conductivity_W_per_m_K": null}, "structure": {"cell": {"a": 5.777, "c": 11.376}, "sites": [["Ag", "2a", 0, 0, 0], ["Hg", "2b", 0, 0, 0.5], ["Hg", "2c", 0, 0.5, 0.25], ["B", "2d", 0, 0.5, 0.75], ["Se", "8g", 0.1994, 0.2916, 0.8583]], "relaxed_in": "r²SCAN+rVV10", "starting_structure": "a calculated one from the Alexandria database"}, "ground_state": {"method": "r²SCAN+rVV10", "program": "dft", "energy_above_hull_meV_per_atom": 49, "magnetic_order": "none"}, "notes_on_the_results": {"notes": ["The conductivity isn't settled, since at 300 K the calculated widths of its phonons are on average 19.4% of their frequencies, counting none as over 100%, and we trust this perturbation theory only up to 8%. The fitted force constants give no imaginary phonon.", "The solution itself came to 0.31 W/(m K), as a mean over directions. That and the figures below may be far off, and count as no values. In our tests, crystals that were too anharmonic mostly came out at 0.4 to 0.9 times their measured conductivities, but CuI at 4 times. The force constants were fitted to the forces in 178 randomly displaced supercells, without the long-range forces of Born charges, for which the crystal's gap in r²SCAN+rVV10 is too narrow.", "By direction, the solution came to 0.32 W/(m K) in the plane of a and b, and 0.27 along c.", "The heat capacity is 1.61 MJ/(m³ K). In displacements as large as classical thermal motion's, the cubic forces are 23% of the harmonic ones. The strongest bonds set that figure, which says little of a loosely held atom. Over all the modes, most of which carry little heat, the phonons' widths are on average 19.4% of their frequencies. Four-phonon collisions make 28% of the scattering of those that carry the heat.", "Half of the heat is carried by phonons below 52 cm⁻¹, and nine tenths below 170, in a spectrum that reaches 553 and whose widest gap runs from 236 to 508. Half is carried by free paths of over 0.65 nm, in modes that hold 6.1% of the heat capacity. Half is carried by phonons that are faster than 0.97 km/s, and half by those that live longer than 0.68 ps. These medians follow whichever modes still carry the heat, so more scattering can raise them.", "By frequency, in steps of 20 cm⁻¹ from zero, the shares of the heat are 18, 21, 17, 14, 6, 7, 4, 1, 3 and 5%, with 3% above 200. By branch, counted from the lowest at each wavevector, the first 6 carry 5, 6, 8, 7, 13 and 10%, and the other 18 together 52%.", "These are the 8 modes with the largest shares of the heat on this mesh of 1,210 wavevectors, each with its number of equivalent wavevectors, its frequency, speed and lifetime, and their joint share: branch 5 at q = (1/11, 0, 1/5), ×8, 26 cm⁻¹, 2.8 km/s, 1.3 ps, 2.8%; branch 5 at q = (1/11, 0, 0), ×4, 18 cm⁻¹, 3.2 km/s, 1.3 ps, 2.1%; branch 5 at q = (1/11, 1/11, 0), ×4, 26 cm⁻¹, 3.2 km/s, 1.4 ps, 1.9%; branch 5 at q = (1/11, 1/11, 1/5), ×8, 31 cm⁻¹, 2.5 km/s, 1.1 ps, 1.6%; branch 5 at q = (2/11, 0, 0), ×4, 33 cm⁻¹, 2.5 km/s, 0.93 ps, 0.6%; branch 9 at q = (1/11, 0, 3/5), ×8, 70 cm⁻¹, 2.1 km/s, 0.65 ps, 0.6%; branch 3 at q = (1/11, 0, 1/5), ×8, 11 cm⁻¹, 1.4 km/s, 1.1 ps, 0.6%; branch 9 at q = (1/11, 1/11, 3/5), ×8, 72 cm⁻¹, 1.9 km/s, 0.74 ps, 0.5%. The modes nearest Γ also stand for the longer waves that the mesh misses, so their shares, and those of the lowest frequencies, depend on the mesh. The four-phonon rates are sampled at random, so the lifetime and share of a mode that is scattered mostly that way can be far off.", "It would be 20% higher without four-phonon scattering, the same with one isotope of each element, and 5% lower by relaxation times, which treat every collision as resisting the flow. Tunnelling between modes gives 68% of it, or 0.21 W/(m K), which is left out of the shares of the heat above. In grains of 100 nm, whose walls scatter every phonon, it is 0.30 W/(m K), or 97% as much. Of the heat in those grains, tunnelling aside, half is carried below 53 cm⁻¹ and nine tenths below 171, and the lowest three branches carry 19%. With the bulk crystal's tunnelling, the conductivity within such a grain is 0.32 W/(m K) along a, 0.32 along b and 0.27 along c. Tunnelling isn't calculated again for the mean values without four-phonon scattering, with one isotope of each element and in grains, but is held at 0.21 W/(m K).", "By the fitted force constants, the lowest optical mode at Γ is 5 cm⁻¹, moving the atoms mostly perpendicular to c, with 69% of its kinetic energy on Hg (42% on Hg2 and 26% on Hg1), 19% on Se and 12% on Ag; and the lowest mode of the waves that double the cell, at the zone-boundary point q = (0, 0, 1), is 10 cm⁻¹, moving the atoms mostly perpendicular to c, with 82% of its kinetic energy on Hg (49% on Hg2 and 33% on Hg1) and 17% on Se. Under 40 cm⁻¹ the fit can be off by tens of cm⁻¹, and can hide a weak instability.", "At 300 K its phonons are strongly damped. Heat then also shifts their frequencies, which is left out, and can change the value by a third or more.", "In its harmonic spectrum, by frozen waves, a mode at Γ or on the zone's boundary is too soft, beside the calculation's noise, to be sure of its frequency or that it's real."]}, "run_times": {"this_property": ["Drawing of randomly displaced supercells: 1 s on 4 vCPUs (AMD EPYC).", "r²SCAN+rVV10 single point, 182 runs: from 17 s (24 atoms, 40 k-points) to 88 s (40 atoms, 60 k-points) on 16 vCPUs (AMD EPYC), summing to 97 min.", "phono3py and FourPhonon, phonon Boltzmann transport with three-phonon scattering and randomly sampled four-phonon processes, after a fit of force constants to given forces (8 atoms, 1,210 three-phonon q-points): 2.4 min on 16 vCPUs (Intel Xeon).", "Together these used 27 vCPU-hours."]}}